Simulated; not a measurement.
{"formula": "Tl2O3", "space_group": "Ia-3", "property": "relaxed structure and ground state", "method": {"name": "B3LYP", "program": "dft", "in_general": "The crystal is relaxed with density functional theory in a plane-wave PAW code, using B3LYP, a hybrid functional that was fitted to molecules, with a fifth of exact exchange, with spin. DFT starts from a learned potential's guess (PET-MAD or PET-OMat) where that lies near the starting structure, and from the starting structure too where the guess goes far. A few collinear magnetic orders are tried wherever a moment survives, and the relaxation keeps the starting symmetry unless such an order lowers it. All this is at 0 K, for perfectly ordered crystals, without zero-point energy, spin–orbit coupling, a Hubbard U or long-range dispersion forces. Here r²SCAN relaxes each crystal first and searches its magnetic orders. B3LYP then relaxes it again on a coarser k-mesh, and its energy is corrected to the usual mesh by the change that r²SCAN shows between the two. In HSE06, where we tested it, that leaves an error of about 2 meV per atom in an insulator, and up to 20 in a metal. Where both functionals give a crystal no moments and a gap of over 0.15 eV, and r²SCAN shows that the coarser mesh displaces its structure, that is corrected in the same way."}, "values": {"volume_Å3_per_atom": 15.25, "density_g_per_cm3": 9.95, "formation_energy_eV_per_atom": -0.613, "band_gap_eV": 0.42, "least_direct_gap_eV": 0.42, "magnetic_order": "none"}, "structure": {"cell": {"a": 10.685}, "sites": [["Tl", "8a", 0, 0, 0], ["Tl", "24d", 0.2821, 0, 0.25], ["O", "48e", 0.0961, 0.1381, 0.6333]], "relaxed_in": "B3LYP", "starting_structure": "a measured one from the Crystallography Open Database", "before_relaxation": {"space_group": "Ia-3", "cell": {"a": 10.536}, "sites": [["Tl", "8a", 0, 0, 0], ["Tl", "24d", 0.2843, 0, 0.25], ["O", "48e", 0.1069, 0.1482, 0.6397]]}}, "measured": ["Measured at an unlisted temperature: a = 10.536 Å (Berastegui et al., Solid State Sciences 6, 433, 2004; COD 1535188). The relaxed volume is 4.3% larger. In the measured cell, the relaxed fractional coordinates put every atom within 0.17 Å of its measured place. One Tl atom's 6 nearest O in the measured crystal lie at a mean of 2.42 Å, and in the relaxed one the same atoms lie at a mean of 2.29 Å. Either the calculation or the measurement may be at fault, since published coordinates are often much less sure than the cell."], "notes_on_the_results": {"notes": ["Relaxed Tl₂O₃: space group Ia-3, 40 atoms in the primitive cell, 15.25 Å³ per atom, 9.95 g/cm³", "Neighbours: Tl1 has 6 O at 2.29 Å [TlO₆ octahedron, angles 80 to 100°]. Tl2 has 6 O (2 at 2.24, 2 at 2.33 and 2 at 2.34 Å). O has 4 Tl at 2.24 to 2.34 Å. The shortest Tl–Tl distance is 3.54 Å.", "DFT ends in this structure both from the starting structure and from a learned potential's guess. Those two relaxations were in r²SCAN, from whose result B3LYP went on.", "Formation energy: −0.613 eV per atom, from hcp Tl (space group P6_3/mmc) and O₂ molecules.", "Magnetism: no moments.", "r²SCAN had relaxed the crystal to 14.90 Å³ per atom.", "Band gap (B3LYP): 0.42 eV, direct, at Γ. On this structure r²SCAN has no gap."]}, "run_times": {"this_calculation": ["The learned potential PET-MAD, first guess at the structure, which DFT may not use (40 atoms): 13 s on 4 vCPUs (Intel Xeon).", "r²SCAN single point, 3 runs (40 atoms): from 9 s (3×3×3 k-mesh, spin-polarised) to 31 s (6×6×6 k-mesh) on 16 vCPUs, summing to 53 s.", "r²SCAN single point, 4 runs (40 atoms): from 8 s (3×3×3 k-mesh) to 71 s (32 k-points, spin-polarised, light settings) on 4 vCPUs, summing to 1.9 min.", "r²SCAN relaxation (40 atoms, 4×4×4 k-mesh, 4 steps): 3 s on one H100 GPU.", "r²SCAN relaxation (40 atoms, 3×3×3 k-mesh, 5 steps): 11 s on 16 vCPUs (Intel Xeon).", "B3LYP relaxation (40 atoms, 3×3×3 k-mesh, 5 steps): 83 s on 32 vCPUs (AMD EPYC).", "r²SCAN single point with band energies, 4 runs (40 atoms, 5×5×5 k-mesh): from 9 s (bands at 12 k-points) to 24 s (bands at 91 k-points) on 16 vCPUs (AMD EPYC), summing to 58 s.", "B3LYP single point (40 atoms, 3×3×3 k-mesh): 32 s on 16 vCPUs (AMD EPYC).", "B3LYP single point with band energies, 2 runs (40 atoms, 3×3×3 k-mesh): 37 s (bands at 1 k-point) and 39 s (bands at 2 k-points) on 32 vCPUs (AMD EPYC).", "Together these used 2.2 vCPU-hours and 3 s of an H100."]}}